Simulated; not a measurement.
{"step": "AlH2Cl* → AlHCl* + H*", "face": "D0₂₃-ZrAl₃(110)", "about": "Part of a network of reactions for the thermal atomic layer deposition of ZrAl3 on itself. The slab was cut from the crystal at rev-vdW-DF2's lattice (a = 4.007, c = 17.296 Å), and is 8.6 Å thick, with its lowest 57% of atoms held and Al outermost. In rev-vdW-DF2 it had the lowest surface energy of 26 endings of 5 low-index faces that aren't polar, each in its smallest cell, at chemical potentials midway between those of the film's equilibria with its two neighbouring solids. In rev-vdW-DF2's tests of this slab with Cl, CO and an adatom, a finer k-mesh than the energies' moved an energy of adsorption by up to 0.03 eV (1.9%), a wider cell (where the site was the same) by 0.01 eV (0.7%), and more held layers by 0.05 eV (3.6%), where the percentages are of those energies' mean size. The film is taken to be this form of the crystal, though it may grow in another, or be amorphous.", "method": "Plane-wave PAW DFT in our DFT code. rev-vdW-DF2 made the structures and vibrations, from starts that learned potentials proposed, and r²SCAN+rVV10, optB88-vdW and RPBE are single points on those structures. optB88-vdW is close kin to rev-vdW-DF2, so their agreement shows little, and RPBE has no dispersion, so it binds large fragments too weakly. A star marks what is adsorbed. Each fragment is alone in its cell on a clean face, where a film that grows is crowded and rough. Energies are electronic, with no zero-point energy unless they say so. The slab is Al66Zr18, with its lowest 48 atoms held, in a cell of 1.47 nm² by 25 Å, with a dipole correction. Its k-mesh is 2×2 shifted for structures and 3×3 shifted for energies, which are extrapolated from a Gaussian smearing of 0.2 eV. Each energy had a search for lower electronic states. rev-vdW-DF2's also tested for a magnet, and the other methods have spin only where it found one. Wavenumbers are with the slab held still, so by the reduced mass the stretch of a bond to one of its atoms is too low, by up to about half where that atom is much the lighter. Reactants and products are each at their lowest found, and apart, from runs that aren't among those timed here. Free molecules and solids were relaxed in rev-vdW-DF2 too, in cells and meshes of their own, and each method has one cutoff for them and the slab. Atoms count as bonded within 1.22 times the sum of their covalent radii plus 0.1 Å, and hollows of different stacking aren't told apart.", "search": "The learned potential PET-MAD began 18 scans and 40 guesses with the bonds half made, and refined the lowest, which it also tried at 24 other places. Another learned potential climbed from 32 copies of the lowest tops. DFT tried 3 of the lowest paths, and a lower one may exist. Moves between sites and conformers are taken to be faster than the step. One calculator jumped between all these structures, which is the likely cause of any warning on its trajectory's energy.", "known_errors": ["Against 15 barriers of small molecules on Ru, Rh, Ir and NiAl, derived from measurements (three are those of functionals that match molecular beams, one of them RPBE), the mean absolute error was 0.41 eV (46% of the mean size) in rev-vdW-DF2, 0.50 (55%) in r²SCAN+rVV10, 0.35 (39%) in optB88-vdW and 0.16 (18%) in RPBE. On average rev-vdW-DF2 put the 7 from the gas 0.56 eV (77%) too low, the 5 splittings on the surface 0.29 eV (31%) too low and the 3 recombinations 0.28 eV (22%) too high. In rev-vdW-DF2, 29 differences between them of over 0.2 eV (0.87 on average) were 58% off, and 86% had the right sign. So rev-vdW-DF2 missed our pass mark (0.2 eV and 25%, with differences under 50% off and 85% right in sign). RPBE met it. Trends between faces are barely tested. No measured case had a halogen, a precursor or a large ligand, or was on Mo or a silicide.", "In all 26 whole reactions that were checked against tabulated enthalpies (of metal halides, carbonyls and RuO₄), all four methods put the way from the gaseous precursor to the film too far uphill, by a mean 1.6 to 1.9 eV a molecule (47% to 57% of the mean size). Their spread doesn't show this error, and how it's shared among the steps is unknown.", "A random 162 steps were searched again on PET-MAD alone, about three times as hard and from another seed. In rev-vdW-DF2 its top was over 0.1 eV lower (about 14% of a typical barrier) in 24, and that much higher in 11. Only 10 of the lower ones were converged saddles that lead to the products, and those were at most 0.5 eV lower.", "As a test of the program alone, VASP made r²SCAN+rVV10 single points on the same structures for 1099 steps of smaller fragments without spin. Its barriers differed from our DFT code's by a mean 0.004 eV (0.6% of their mean size), and by at most 0.03."], "outcome": "The top is a saddle that was converged on DFT's forces, with a negative curvature along its mode. DFT relaxations from its two sides gave the structures before and after it. Those could stop at 0.05 eV/Å, so either may be a shelf and no true minimum.", "top_above_the_reactants_eV": {"rev-vdW-DF2": 0.35, "r²SCAN+rVV10": 0.41, "optB88-vdW": 0.37, "RPBE": 0.34, "range": "0.07 eV, 19% of their mean size (0.06 eV without RPBE)"}, "top_above_the_free_molecule_eV": {"rev-vdW-DF2": -1.79, "r²SCAN+rVV10": -1.99, "optB88-vdW": -1.72, "RPBE": -1.35, "range": "0.64 eV, 37% of their mean size (0.27 eV without RPBE)", "signs": "agree"}, "reaction_energy_eV": {"rev-vdW-DF2": 0.18, "r²SCAN+rVV10": 0.23, "optB88-vdW": 0.22, "RPBE": 0.16, "range": "0.07 eV, 35% of their mean size (0.05 eV without RPBE)", "signs": "agree"}, "rates": {"about": "By transition-state theory, at kT/h over the highest in free energy of the top and the two sides, with no tunnelling, diffusion or count of equivalent paths. Where two fragments meet, a constant is per site, and is to be multiplied by both coverages. The adsorbate's atoms vibrate harmonically on a rigid slab, with imaginary modes and those under 50 cm⁻¹ raised to that, which understates the entropy of what is loosely bound.", "°C": [200, 300, 400], "forward": {"rev-vdW-DF2_zero_point_change_to_the_top_eV": -0.06, "rev-vdW-DF2_prefactor_over_the_top_at_300_°C_per_s": "1.6e+13", "log10_rate_constant_per_s": {"rev-vdW-DF2": [10.1, 10.7, 11.1], "r²SCAN+rVV10": [9.4, 10.1, 10.7], "optB88-vdW": [9.9, 10.5, 11.0], "RPBE": [10.1, 10.7, 11.2], "range": [0.7, 0.6, 0.5], "range_without_RPBE": [0.7, 0.6, 0.4]}}, "backward": {"rev-vdW-DF2_zero_point_change_to_the_top_eV": -0.03, "rev-vdW-DF2_prefactor_over_the_top_at_300_°C_per_s": "9.6e+12", "log10_rate_constant_per_s": {"rev-vdW-DF2": [11.5, 11.8, 12.0], "r²SCAN+rVV10": [11.3, 11.6, 11.9], "optB88-vdW": [11.6, 11.9, 12.1], "RPBE": [11.3, 11.7, 11.9], "range": [0.3, 0.3, 0.2], "range_without_RPBE": [0.3, 0.3, 0.2]}}, "from_the_gas": {"about": "Of an ideal gas that is trapped at every collision, and then either leaves or takes this step, on 15 sites a nm².", "collisions_per_site_and_s_at_10_Pa": [10000.0, 9100.0, 8400.0], "log10_chance_per_collision": {"rev-vdW-DF2": [0.0, 0.0, 0.0], "r²SCAN+rVV10": [0.0, 0.0, 0.0], "optB88-vdW": [0.0, 0.0, 0.0], "RPBE": [0.0, 0.0, 0.0], "range": [0.0, 0.0, 0.0], "range_without_RPBE": [0.0, 0.0, 0.0]}}}, "in_rev-vdW-DF2": {"apart": {"AlH2Cl*": "Al to 2 Al and 1 Zr; H to 1 Al (×2)", "AlHCl*": "Al to 3 Al and 1 Zr; H to 1 Al", "H*": "H to 2 Al"}, "along_the_path": {"before": {"eV_against_the_top_on_the_structures_mesh": -0.24, "parting_Al1–H4_Å": 1.81, "bonded": "Al to 3 Al and 1 Zr; H to 1 Al (×2)"}, "top": {"eV_against_the_top_on_the_structures_mesh": 0.0, "parting_Al1–H4_Å": 3.0, "bonded": "Al to 3 Al and 1 Zr; H to 1 Al (×2)"}, "after": {"eV_against_the_top_on_the_structures_mesh": -0.16, "parting_Al1–H4_Å": 3.57, "bonded": "Al to 3 Al and 1 Zr; H to 1 Al; H to 2 Al"}}, "at_the_top": {"bonds_to_the_slab_Å": {"Al1–Al(s)": [2.66, 2.91, 2.95], "Al1–Zr(s)": [2.74], "H3–Al(s)": [1.76], "H4–Al(s)": [1.65]}, "own_bonds_Å": {"Al1–Cl2": 2.13, "Al1–H3": 1.79}, "bader_charge_e": -1.38, "bader_charges_e": {"Al1": 0.99, "Cl2": -0.81, "H3": -0.86, "H4": -0.71}, "work_function_eV": {"clean": 4.21, "with_it": 4.65}, "d_band_centre_of_the_bonded_atoms_when_clean_eV": 1.24, "largest_move_of_a_slab_atom_Å": 0.18, "wavenumbers_cm-1": "273i 42 56 126 178 224 400 504 519 1127 1256 1593", "structure_Å": "Al1 0.00 0.00 1.19; Cl2 0.79 0.46 3.12; H3 -1.76 0.10 1.50; H4 0.28 -2.97 1.54; Zr(s) 0.47 -0.08 -1.50; Al(s) 1.00 -2.52 0.13; Al(s) -2.25 0.43 -0.16; Al(s) -0.12 2.52 -0.33"}}, "notes": ["No barrier was sought between the gas and its adsorbed state."], "run_times": ["a search for a fragment's poses with the learned potential PET-MAD (88 atoms): 204 s on 16 vCPUs (AMD EPYC).", "a search for a step's saddles with the learned potential PET-MAD (88 atoms): 527 s on 16 vCPUs (AMD EPYC).", "rev-vdW-DF2 search for a saddle and its ends in our DFT code, with the learned potential PET-MAD choosing the steps (88 atoms): 863 s on 16 vCPUs (Intel Xeon).", "rev-vdW-DF2 relaxation of a slab in our DFT code (84 atoms): 34 s on 16 vCPUs (Intel Xeon).", "rev-vdW-DF2 single point on a slab in our DFT code, with a search for lower electronic states, 3 runs (84 to 88 atoms): 63 to 272 s each on 16 vCPUs (AMD EPYC, Intel Xeon).", "r²SCAN+rVV10 single point on a slab in our DFT code, with a search for lower electronic states, 2 runs (84 to 88 atoms): 99 to 100 s each on 16 vCPUs (AMD EPYC).", "optB88-vdW single point on a slab in our DFT code, with a search for lower electronic states, 2 runs (84 to 88 atoms): 56 to 66 s each on 16 vCPUs (AMD EPYC, Intel Xeon).", "RPBE single point on a slab in our DFT code, with a search for lower electronic states, 2 runs (84 to 88 atoms): 31 to 42 s each on 16 vCPUs (AMD EPYC, Intel Xeon).", "searches for saddles and their ends with a learned potential, and not DFT (88 atoms): 16 s on one shared H100.", "rev-vdW-DF2 force constants of an adsorbate by finite differences in our DFT code (88 atoms): 545 s on 16 vCPUs (Intel Xeon)."]}